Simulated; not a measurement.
{"formula": "Ta4Nb4W", "space_group": "I4/mmm", "property": "plasma frequency and Fermi velocity", "method": {"name": "r²SCAN", "program": "The DFT code and BoltzTraP2 26.3.1", "known_error": "In our tests on 28 metals, its plasma frequencies missed the measured ones by 13% in the median and were mostly too high, most of all in the magnets Fe and FeSn, at 1.7 and 2.6 times the measured."}, "notes": ["BoltzTraP2 interpolated the bands from 2079 irreducible k-points. The sums over the Fermi surface are at 300 K, without spin–orbit coupling. The plasma frequency is Drude's, unscreened. All electrons are taken to have one mean free path λ, which isn't calculated. Correlations that make electrons heavier are left out."], "structure": {"cell": {"a": 9.878, "c": 3.273}, "sites": [["Ta", "8h", 0.3377, 0.3377, 0], ["Nb", "8i", 0.3344, 0, 0], ["W", "2a", 0, 0, 0]], "relaxed_in": "r²SCAN", "starting_structure": "a calculated one from the Alexandria database"}, "values": {"plasma_frequency_eV": 6.48, "rms_fermi_velocity_1e5_m_per_s": 5.1, "resistivity_times_mean_free_path_1e-16_ohm_m2": 6.3, "lowest_plasma_frequency_eV": 5.66, "highest_plasma_frequency_eV": 7.87, "resistivity_times_mean_free_path_along_best_axis_1e-16_ohm_m2": 4.22, "resistivity_times_mean_free_path_along_worst_axis_1e-16_ohm_m2": 8.36}, "ground_state": {"method": "r²SCAN", "program": "dft", "energy_above_hull_meV_per_atom": 3, "magnetic_order": "none"}, "notes_on_the_results": {"notes": ["The plasma frequency is 5.66 eV in the ab plane and 7.87 along c, with a root mean square of 6.48. On their own k-mesh, these sums have 1.10 states per eV and atom at the Fermi level.", "The resistivity times λ is 8.36 × 10⁻¹⁶ Ω m² in the ab plane and 4.22 along c, with a harmonic mean of 6.30."]}, "run_times": {"this_property": ["r²SCAN single point with band energies (9 atoms, 375 k-points, bands at 78 k-points): 22 s on 4 vCPUs (AMD EPYC).", "r²SCAN single point with band energies, 9 runs (9 atoms, 375 k-points): from 11 s (bands at 134 k-points) to 23 s (bands at 1,039 k-points) on 16 vCPUs (AMD EPYC), summing to 2.4 min.", "BoltzTraP2, band interpolation and Boltzmann transport, 5 runs (9 atoms, 13 bands): from 9 s (78 irreducible k-points) to 56 s (2,079 irreducible k-points) on 4 vCPUs (AMD EPYC), summing to 1.7 min.", "Together these used 47 vCPU-minutes."]}}